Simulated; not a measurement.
{"formula": "Hf2FeSi2", "space_group": "P4/mbm", "property": "orbital make-up of the electronic states", "method": {"name": "r²SCAN, with Löwdin's projections of the states", "program": "our DFT code", "known_error": "In our tests on 61 crystals, our DFT code and VASP agreed within 0.05 eV on a centre and 1 point on a share nine times in ten, but another choice of orbitals often changes a share by 10 to 60% of itself, and typically moves a centre by 0.1 eV, or by 0.3 for an early metal's d and 0.7 for a metal's p."}, "notes": ["Our DFT code projects the states on free atoms' orbitals, made orthogonal by Löwdin's method, and our own script averages over energy, so counts and shares are approximate.", "A shell's centre is the mean energy of the middle 80% of its filled states, over all its element's atoms, and its marks are the means around their 10% and 90% points. Its count includes its share of the bonds, so a formally empty shell has one too.", "Energies are from the Fermi level, and states are counted down to −12 eV, or −17 for Hf 5d and Si 3p. A shell may have gaps between its marks, so its centre is a mean and needn't be a level. Weight in a distant band can pull a mark far out, and the centre too.", "Densities of states are of both spins, and are converged to about 5%, except beside narrow peaks and in dips. Those at the Fermi level are averaged over about 0.1 eV, so beside a steep edge they take in its tail.", "The rest of the states lies in shells that aren't named, such as most elements' outer s, or in no orbital, as between the atoms. Most metals' empty p shells aren't projected on, so their neighbours' counts and shares take in part of that weight.", "These states are calculated without spin–orbit coupling, which would split Hf 5d.", "The remaining notes are on the crystal's structure and ground state.", "r²SCAN puts the magnetic metals Cr, Fe and Co too low in energy beside many of their compounds, so one that has been made can seem unstable, most of all where that element is among its competing phases.", "r²SCAN can give a metal moments that are too large, or that the real one lacks, and can choose the wrong order."], "structure": {"cell": {"a": 6.349, "c": 3.93}, "sites": [["Hf", "4g", 0.1741, 0.6741, 0], ["Fe", "2b", 0, 0, 0.5], ["Si", "4h", 0.3686, 0.8686, 0.5]], "relaxed_in": "r²SCAN", "starting_structure": "a calculated one from the Alexandria database"}, "values": {"filled_shells": {"Hf 5d": {"electrons_per_atom": 3.3, "centre_eV": -2.66, "lower_mark_eV": -7.1, "upper_mark_eV": -0.6}, "Fe 3d": {"electrons_per_atom": 6.8, "centre_eV": -2.28, "lower_mark_eV": -4.0, "upper_mark_eV": -0.7}, "Si 3p": {"electrons_per_atom": 3.0, "centre_eV": -3.78, "lower_mark_eV": -7.2, "upper_mark_eV": -1.5}}, "states_at_the_fermi_level_per_eV_per_atom": 0.33, "mean_states_per_eV_per_atom_in_ranges_from_the_fermi_level": {"−1.5 to 0 eV": 0.66, "−0.3 to 0 eV": 0.36, "0 to 0.3 eV": 0.27, "0 to 1.5 eV": 0.4}, "shares_at_the_fermi_level_percent": {"Hf 5d": 43, "Fe 3d": 38, "Si 3p": 12, "the rest": 7}, "states_at_the_fermi_level_per_eV_per_atom_of_its_element": {"Hf 5d": 0.36, "Fe 3d": 0.63, "Si 3p": 0.1}}, "ground_state": {"method": "r²SCAN", "program": "our DFT code", "energy_above_hull_meV_per_atom": 49, "magnetic_order": "antiferromagnetic"}, "notes_on_the_results": {"notes": ["Within 1.5 eV of the Fermi level the density of states, per eV and atom and averaged over about 0.1 eV, is highest (1.07) at −0.90 eV. It stays above half of that from −1.38 to −0.38 eV. Within 1.5 eV of the Fermi level it is lowest (0.25) at +0.20 eV.", "The remaining notes are on the crystal's structure and ground state.", "Another structure of this formula, one from Alexandria in space group C2/m, lies 41 meV per atom below the crystal."]}, "run_times": {"this_property": ["Our DFT code, r²SCAN single point with density of states (10 atoms, 324 k-points, 2,057-point k-mesh for the density of states, spin-polarised): 26 s on 16 vCPUs (AMD EPYC)."]}}